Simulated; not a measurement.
{"material": "amorphous SiO₂/largely crystalline HfO₂ with an oxide layer of 75% V and 25% Ti", "family": "dipole layers between amorphous silica and largely crystalline hafnia", "design": {"dopant": "V", "codopant": "Ti", "share": 25}, "added_cations_1e14_per_cm2": {"Ti": 1.81, "V": 5.44}, "method": "Learned potentials made this structure. NEP89 quenched the two films, and PET-MAD relaxed them, and then, with every mass set to 25 u, melted the middle of the stack at 5000 K, held it at 3200 K for 4.5 ps, cooled it to 1400 K in 9 ps and then to 100 K, and relaxed it. r²SCAN at 500 eV (PAW, Γ point, dipole correction) then relaxed it for up to 12 steps, towards 0.12 eV/Å. Atoms tagged 0 stayed where the potentials put them, and those tagged 2 moved as one body. The undoped stacks' and crystalline oxides' values were calculated beforehand in the DFT code, with the same PAW files. A threshold shift is the vacuum step of a blank, which is the same stack with a layer of HfO₂, less this stack's.", "check_against_measurements": "This method missed its check: for six elements, differences between mean shifts were 0.32 V off, where 0.25 was allowed and predicting no change gives 0.44. That supports a large change's direction, and not its size. The other quantities are unchecked. Measured with Ti alone, in other stacks: about +0.25 V for 1 nm of its oxide (Maeng et al., Applied Physics Letters 96, 082905, 2010). No measured shift was compared for V.", "limits": "There is no silicon channel, gate metal or fixed charge, and the layer was put at the interface by hand. The potentials have no explicit long-range electrostatics. PET-MAD's energies favour large dipoles more than r²SCAN's do, so it probably exaggerates differences between layers. The slab's free faces can set its gap. The melt's height is fixed by an assumed volume for each oxide, which the added thickness mostly repeats.", "note": "This is one small glass. Its step scatters from glass to glass by 0.6 to 1.2 V, depending on the layer, so only the mean of many is a prediction. A state's shares are as the DFT code divides it among the atoms, and another division would give other shares.", "zero_of_the_shifts": "The blank only adds HfO₂ to HfO₂, which should shift nothing, yet its vacuum step lies 0.26 ± 0.05 V from that of the stack with no layer, for an unknown cause. So the zero of these shifts is unsure by about that much, and those from the blank were mostly more negative than the measured ones. This layer's mean shift is negative from the blank and positive from the stack with no layer, so the calculation doesn't show which way it moves a threshold.", "threshold_shift_of_all_cells_V": {"mean": -0.222, "standard_error": 0.061, "cells": 125, "mean_from_the_stack_with_no_layer": 0.061}, "r2SCAN": {"vacuum_step_hafnia_less_silica_eV": -0.528, "slab_gap_eV": 1.858, "highest_filled_state_shares": {"O": 0.95, "Si": 0.0, "Hf": 0.05, "Ti": 0.0, "V": 0.0}, "lowest_empty_state_shares": {"O": 0.23, "Si": 0.01, "Hf": 0.0, "Ti": 0.0, "V": 0.76}, "threshold_shift_V": -0.438, "largest_force_left_eV_per_angstrom": 0.103, "dopants": {"Ti": {"effective_coordination_number": 4.66, "oxygen_bond_angstrom": 1.892, "share_of_its_oxygens_on_Si": 0.3, "share_of_its_oxygens_on_Hf": 0.7}, "V": {"effective_coordination_number": 3.99, "oxygen_bond_angstrom": 1.744, "share_of_its_oxygens_on_Si": 0.15, "share_of_its_oxygens_on_Hf": 0.73}}, "Si_O_Si_bridges": 44, "oxygens_on_one_Si": 8, "O_O_bonds": 0}, "HSE06_on_that_structure": {"vacuum_step_hafnia_less_silica_eV": -0.577, "slab_gap_eV": 3.139}, "structure_from_the_learned_potentials": {"cell_angstrom": [10.5, 10.5, 30.0], "elements": "O Si Si Si O O O Si O O O O O O O Si O O Si Si O O Si O O Si O O Si O Si O Si O Si O O O Si O O O O O Si Si O O O Si O O O O Si O O Si O O O O O Si O Si O Si Si Si O O O O Hf O O O Hf Hf O Hf O Hf Hf O O Hf O O O O Hf O O O O Hf Hf O O O Hf O O Hf O O O O Hf O Hf Hf O O Hf Hf Hf O O O O O O O O O Hf O O Hf Hf Hf Hf O O O O Hf O O O O O Ti V V V O O O Ti O O O O V O V O O O O O O V O O O O", "tags": "000101011001010100111011011100010111100000010000100101010111101011000101121212111112222212121112122222221121222112121211212212111121221211222111111111111111111111111111111", "positions_angstrom": [[7.743, 0.365, 5.761], [9.655, 6.299, 8.38], [7.18, 1.645, 6.636], [9.102, 5.87, 11.327], [1.966, 5.513, 5.964], [2.895, 4.053, 9.937], [10.245, 7.582, 7.595], [2.362, 9.185, 10.521], [1.504, 10.473, 11.058], [6.762, 8.245, 5.567], [7.498, 1.3, 8.214], [6.075, 4.814, 13.758], [8.402, 5.485, 7.73], [5.905, 9.435, 12.559], [0.429, 5.288, 8.302], [8.517, 2.012, 11.45], [3.124, 0.401, 6.988], [3.268, 7.054, 7.726], [2.296, 7.134, 12.633], [3.736, 5.115, 10.799], [7.543, 5.451, 11.509], [9.973, 4.476, 6.01], [6.157, 5.491, 12.302], [5.563, 6.973, 12.122], [5.882, 6.712, 7.554], [0.252, 3.504, 12.158], [8.642, 9.483, 12.646], [7.252, 9.893, 10.298], [1.796, 0.036, 7.858], [5.55, 1.588, 6.437], [4.544, 6.226, 8.312], [1.683, 7.912, 11.308], [3.195, 3.532, 8.404], [9.257, 6.682, 9.917], [9.013, 9.605, 14.263], [4.948, 10.243, 16.043], [10.152, 4.649, 11.168], [1.057, 1.199, 8.752], [6.973, 10.341, 8.763], [4.412, 6.795, 5.428], [4.245, 4.676, 7.93], [9.366, 8.758, 5.576], [4.045, 2.17, 8.513], [5.132, 4.401, 11.416], [7.913, 9.271, 6.156], [8.308, 4.665, 6.332], [7.144, 5.593, 5.529], [2.264, 9.379, 8.903], [5.374, 3.056, 16.044], [2.872, 6.86, 6.148], [5.365, 10.351, 8.405], [4.406, 6.306, 9.907], [7.734, 9.245, 7.805], [3.963, 9.031, 10.884], [6.051, 6.814, 5.942], [8.534, 5.975, 15.622], [7.751, 3.126, 6.306], [7.273, 9.984, 11.922], [9.537, 1.155, 10.508], [3.529, 8.065, 13.206], [2.518, 4.023, 17.228], [1.903, 3.441, 7.392], [1.116, 2.513, 11.198], [0.908, 4.65, 6.869], [2.901, 5.733, 12.007], [4.739, 8.383, 12.176], [0.64, 10.018, 6.887], [0.274, 8.526, 6.396], [4.538, 0.976, 7.555], [0.692, 1.2, 10.359], [1.712, 7.989, 5.758], [7.322, 1.11, 12.233], [1.003, 4.031, 13.441], [2.169, 5.884, 22.751], [10.284, 2.668, 20.339], [10.142, 2.388, 22.544], [6.433, 5.85, 19.1], [2.17, 9.384, 22.754], [4.529, 2.368, 20.33], [10.168, 5.871, 20.255], [2.103, 0.529, 16.749], [7.339, 7.764, 19.165], [8.128, 4.077, 17.402], [3.636, 9.383, 24.151], [6.3, 0.64, 23.05], [7.415, 2.391, 22.752], [4.887, 5.889, 22.567], [6.3, 7.638, 23.05], [8.494, 9.641, 19.391], [4.93, 0.637, 24.524], [3.549, 4.156, 19.993], [7.746, 4.14, 24.568], [10.12, 9.169, 20.442], [0.922, 4.275, 20.971], [3.367, 0.614, 20.685], [7.412, 9.389, 22.755], [3.214, 2.516, 14.932], [3.635, 2.382, 24.152], [8.892, 2.388, 24.132], [10.184, 7.638, 24.499], [7.744, 0.641, 24.567], [10.141, 5.887, 22.544], [3.634, 5.883, 24.149], [4.887, 9.388, 22.568], [8.838, 7.466, 20.543], [4.65, 9.431, 20.5], [2.487, 7.632, 24.568], [5.989, 9.418, 19.023], [2.488, 4.133, 24.567], [4.931, 7.634, 24.525], [1.056, 0.633, 23.032], [8.797, 4.376, 20.633], [7.362, 3.972, 19.327], [1.055, 4.133, 23.03], [3.707, 6.633, 18.78], [2.487, 0.632, 24.572], [4.806, 5.868, 20.389], [8.892, 5.887, 24.132], [2.046, 0.414, 19.043], [3.821, 1.511, 18.44], [10.186, 4.135, 24.5], [6.01, 7.666, 20.858], [10.183, 0.638, 24.5], [4.931, 4.136, 24.526], [0.875, 7.57, 20.946], [4.888, 2.39, 22.569], [5.99, 0.653, 20.905], [0.511, 2.595, 15.857], [3.978, 1.437, 16.48], [3.429, 7.626, 20.949], [2.17, 2.382, 22.754], [1.81, 4.1, 15.289], [1.055, 7.634, 23.03], [8.891, 9.387, 24.132], [7.174, 0.659, 19.183], [7.414, 5.888, 22.753], [1.487, 2.383, 19.23], [5.93, 4.1, 20.926], [7.745, 7.638, 24.566], [6.3, 4.139, 23.05], [10.14, 9.388, 22.544], [6.058, 2.453, 18.987], [0.507, 0.591, 20.725], [0.333, 5.41, 15.945], [3.326, 9.185, 18.948], [1.887, 4.259, 18.829], [6.607, 9.745, 16.334], [0.423, 0.958, 16.182], [9.23, 5.307, 17.004], [8.521, 2.069, 19.621], [10.033, 0.266, 14.74], [1.365, 6.2, 19.012], [10.067, 6.577, 14.461], [10.446, 4.264, 18.669], [3.671, 4.942, 14.832], [7.218, 0.573, 17.161], [7.505, 9.816, 14.846], [5.823, 2.47, 11.665], [5.155, 2.453, 13.246], [2.466, 7.627, 19.477], [0.992, 9.07, 18.993], [8.997, 6.467, 18.283], [4.946, 1.488, 10.824], [9.417, 6.552, 12.758], [7.028, 8.289, 17.067], [9.396, 2.685, 12.611], [4.806, 3.705, 14.614], [9.682, 8.269, 14.854], [7.385, 2.937, 10.755], [1.338, 6.81, 13.856], [10.144, 0.744, 17.572]]}, "structure_after_r2SCAN": {"cell_angstrom": [10.5, 10.5, 30.0], "elements": "O Si Si Si O O O Si O O O O O O O Si O O Si Si O O Si O O Si O O Si O Si O Si O Si O O O Si O O O O O Si Si O O O Si O O O O Si O O Si O O O O O Si O Si O Si Si Si O O O O Hf O O O Hf Hf O Hf O Hf Hf O O Hf O O O O Hf O O O O Hf Hf O O O Hf O O Hf O O O O Hf O Hf Hf O O Hf Hf Hf O O O O O O O O O Hf O O Hf Hf Hf Hf O O O O Hf O O O O O Ti V V V O O O Ti O O O O V O V O O O O O O V O O O O", "tags": "000101011001010100111011011100010111100000010000100101010111101011000101121212111112222212121112122222221121222112121211212212111121221211222111111111111111111111111111111", "positions_angstrom": [[7.743, 0.365, 5.761], [9.655, 6.299, 8.38], [7.18, 1.645, 6.636], [9.199, 6.031, 11.302], [1.966, 5.513, 5.964], [2.946, 4.063, 9.946], [10.245, 7.582, 7.595], [2.372, 9.245, 10.532], [1.473, 10.509, 11.055], [6.762, 8.245, 5.567], [7.498, 1.3, 8.214], [6.172, 5.107, 13.688], [8.402, 5.485, 7.73], [5.961, 9.562, 12.572], [0.429, 5.288, 8.302], [8.514, 2.151, 11.361], [3.124, 0.401, 6.988], [3.268, 7.054, 7.726], [2.405, 7.163, 12.633], [3.787, 5.148, 10.78], [7.668, 5.536, 11.481], [9.973, 4.476, 6.01], [6.254, 5.666, 12.194], [5.689, 7.146, 11.933], [5.882, 6.712, 7.554], [0.291, 3.619, 12.069], [8.751, 9.724, 12.565], [7.254, 9.949, 10.301], [1.796, 0.036, 7.858], [5.55, 1.588, 6.437], [4.544, 6.226, 8.312], [1.752, 7.956, 11.341], [3.195, 3.532, 8.404], [9.28, 6.798, 9.869], [9.163, 10.008, 14.15], [4.953, 10.706, 15.708], [10.265, 4.832, 11.125], [1.057, 1.199, 8.752], [6.973, 10.341, 8.763], [4.412, 6.795, 5.428], [4.245, 4.676, 7.93], [9.366, 8.758, 5.576], [4.045, 2.17, 8.513], [5.232, 4.533, 11.364], [7.913, 9.271, 6.156], [8.308, 4.665, 6.332], [7.144, 5.593, 5.529], [2.264, 9.379, 8.903], [5.391, 3.472, 15.993], [2.872, 6.86, 6.148], [5.365, 10.351, 8.405], [4.388, 6.366, 9.888], [7.734, 9.245, 7.805], [3.979, 9.178, 10.889], [6.051, 6.814, 5.942], [8.531, 6.517, 15.424], [7.751, 3.126, 6.306], [7.317, 10.127, 11.916], [9.52, 1.227, 10.47], [3.643, 8.096, 13.175], [2.455, 4.703, 17.014], [1.903, 3.441, 7.392], [1.105, 2.578, 11.119], [0.908, 4.65, 6.869], [2.986, 5.764, 12.003], [4.812, 8.506, 12.13], [0.64, 10.018, 6.887], [0.274, 8.526, 6.396], [4.538, 0.976, 7.555], [0.673, 1.236, 10.344], [1.712, 7.989, 5.758], [7.335, 1.257, 12.184], [1.097, 4.121, 13.313], [1.968, 6.572, 22.483], [10.122, 3.316, 20.064], [9.942, 3.077, 22.276], [6.257, 6.522, 18.866], [1.969, 10.073, 22.486], [4.327, 3.01, 20.076], [9.984, 6.55, 20.017], [2.079, 1.03, 16.451], [7.161, 8.431, 18.967], [7.935, 4.684, 17.194], [3.435, 10.072, 23.883], [6.099, 1.329, 22.781], [7.215, 3.08, 22.484], [4.687, 6.578, 22.299], [6.099, 8.326, 22.781], [8.314, 10.325, 19.161], [4.73, 1.326, 24.256], [3.382, 4.828, 19.752], [7.545, 4.829, 24.3], [9.943, 9.858, 20.177], [0.732, 4.95, 20.681], [3.152, 1.286, 20.424], [7.212, 10.078, 22.486], [3.25, 3.062, 14.783], [3.435, 3.071, 23.883], [8.692, 3.077, 23.864], [9.984, 8.327, 24.23], [7.544, 1.33, 24.299], [9.94, 6.576, 22.276], [3.434, 6.572, 23.881], [4.687, 10.077, 22.3], [8.668, 8.153, 20.311], [4.451, 10.123, 20.229], [2.287, 8.321, 24.299], [5.81, 10.094, 18.761], [2.287, 4.822, 24.299], [4.73, 8.323, 24.256], [0.855, 1.322, 22.764], [8.643, 5.027, 20.364], [7.157, 4.637, 19.124], [0.855, 4.822, 22.761], [3.527, 7.302, 18.541], [2.286, 1.321, 24.304], [4.62, 6.553, 20.13], [8.692, 6.576, 23.863], [1.843, 1.076, 18.734], [3.696, 2.082, 18.173], [9.985, 4.824, 24.232], [5.811, 8.354, 20.597], [9.982, 1.326, 24.232], [4.73, 4.825, 24.257], [0.706, 8.245, 20.678], [4.688, 3.079, 22.3], [5.787, 1.336, 20.64], [0.563, 3.156, 15.701], [3.975, 1.875, 16.251], [3.232, 8.314, 20.706], [1.97, 3.07, 22.485], [1.855, 4.762, 15.049], [0.854, 8.323, 22.761], [8.691, 10.076, 23.864], [6.993, 1.338, 18.932], [7.214, 6.577, 22.484], [1.371, 3.077, 18.99], [5.74, 4.782, 20.673], [7.545, 8.326, 24.298], [6.099, 4.828, 22.782], [9.94, 10.076, 22.276], [5.875, 3.113, 18.751], [0.313, 1.272, 20.447], [0.247, 5.842, 15.831], [3.142, 9.847, 18.682], [1.779, 4.945, 18.588], [6.603, 10.291, 16.1], [0.427, 1.542, 15.991], [9.152, 5.807, 16.932], [8.354, 2.742, 19.337], [10.092, 0.77, 14.559], [1.172, 6.857, 18.762], [10.028, 6.97, 14.411], [10.277, 4.902, 18.328], [3.812, 5.449, 14.748], [7.131, 1.171, 16.91], [7.653, 10.252, 14.715], [5.851, 2.599, 11.681], [5.283, 2.726, 13.272], [2.268, 8.301, 19.241], [0.82, 9.695, 18.737], [8.848, 7.055, 18.097], [4.879, 1.634, 10.915], [9.511, 6.848, 12.651], [6.958, 8.858, 16.891], [9.389, 2.871, 12.494], [4.85, 4.127, 14.563], [9.952, 8.737, 14.732], [7.371, 3.035, 10.652], [1.478, 6.755, 13.876], [10.275, 1.36, 17.487]]}, "run_times": ["melt and quench of 2 cells with the learned potential PET-MAD, 64 runs (171 atoms): 2,806 to 5,474 s each on 4 vCPUs (AMD EPYC, Intel Xeon).", "r²SCAN relaxation, 127 runs (171 atoms): 115 to 875 s each on 16 vCPUs (AMD EPYC, Intel Xeon).", "HSE06 single point, 4 runs (171 atoms): 516 to 1,240 s each on 16 vCPUs (AMD EPYC, Intel Xeon)."]}